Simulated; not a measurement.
{"formula": "Nb2Pd3Pt4", "space_group": "C2/m", "property": "Bader charges", "method": {"name": "r²SCAN, with Bader's analysis of the density", "program": "our DFT code", "known_error": "In our tests on over 100 crystals, our DFT code's and VASP's mean charges of an element differed by 0.01 e in the median, and by about 0.3 e at most, in perchlorates, where our DFT code's match a calculation with all the electrons."}, "notes": ["A Bader charge is not an oxidation state: in a salt it's usually smaller, and in an alloy it also counts how the atoms share the space.", "Our own script averages the atoms' charges, and gives any maximum of the density on a bond between two like atoms of a non-metal or metalloid to those atoms.", "Electrons between the atoms, as in an electride, count as an atom's unless the density has a maximum there.", "The values leave out spin–orbit coupling."], "structure": {"cell": {"a": 8.886, "b": 3.939, "c": 8.369, "beta": 108.49}, "sites": [["Nb", "4i", 0.3308, 0, 0.7726], ["Pd", "2a", 0, 0, 0], ["Pd", "4i", 0.3314, 0, 0.4439], ["Pt", "4i", 0.0012, 0, 0.3282], ["Pt", "4i", 0.3328, 0, 0.1085]], "relaxed_in": "r²SCAN", "starting_structure": "a calculated one from the Alexandria database"}, "values": {"mean_charges_e": {"Nb": 1.64, "Pd": -0.26, "Pt": -0.62}, "mean_basin_volumes_Å3": {"Nb": 12.1, "Pd": 15.0, "Pt": 17.5}}, "ground_state": {"method": "r²SCAN", "program": "our DFT code", "energy_above_hull_meV_per_atom": 27, "magnetic_order": "none"}, "run_times": {"this_property": ["Our DFT code, r²SCAN single point with Bader charges (9 atoms, 675 k-points): 15 s on 16 vCPUs (AMD EPYC)."]}}